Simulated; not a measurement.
{"formula": "Be", "space_group": "P6_3/mmc", "property": "the elastic constants, and the bulk, shear and Young's moduli, in a hybrid", "method": {"name": "small strains in a hybrid, starting from the crystal as relaxed in r²SCAN0", "program": "dft", "run_in": "r²SCAN0", "as_run": ["The DFT code strained the relaxed crystal in r²SCAN0. Its stresses are corrected for a coarse k-mesh by runs of r²SCAN. r²SCAN has next to no gap there, so that correction is rough. With unscreened exchange a metal's shear constants may be further off."], "in_general": "The crystal is strained slightly along each independent direction, in the hybrid that relaxed it and its own magnetic order. Each cell's atoms are relaxed on a coarse k-mesh, and r²SCAN's change of stress on a fine one corrects for that, except in a magnetic or correlated insulator, or where a strain nearly closes r²SCAN's gap. The moduli are Hill's means at 0 K. The DFT code relaxes the crystal and each strained cell's atoms, and gives the stresses. Our own scripts combine them and fit the constants."}, "caution": "Some of these results are doubtful; see the notes after them.", "values": {"bulk_modulus_in_GPa": 125, "shear_modulus_in_GPa": 167, "Young's_modulus_in_GPa": 347}, "structure": {"cell": {"a": 2.264, "c": 3.554}, "sites": [["Be", "2c", "1/3", "2/3", 0.25]], "relaxed_in": "r²SCAN0", "starting_structure": "a measured one from the Crystallography Open Database"}, "notes_on_the_results": {"notes": ["The DFT code strained the relaxed crystal in r²SCAN0. Its stresses are corrected for a coarse k-mesh by runs of r²SCAN. r²SCAN has next to no gap there, so that correction is rough. With unscreened exchange a metal's shear constants may be further off.", "Elastic constants in GPa (atoms relaxed under strains of about 2%, x along a and y in the plane of a and b): C₁₁ = 318, C₁₂ = 40.8, C₁₃ = −1.4, C₃₃ = 419, C₄₄ = 185.", "A polycrystal, by Hill's mean: bulk modulus 125 GPa, shear modulus 167 GPa, Young's modulus 347 GPa, Poisson's ratio 0.04.", "With 4,332 k-points on the coarse mesh in place of 3,179, the bulk and shear moduli are 126 and 174 GPa, and single strains' stiffnesses move by up to 13%.", "Held at the hybrid's lattice and not its own, and with its atoms relaxed, r²SCAN gives a bulk modulus of 126 GPa and a shear modulus of 168 GPa."], "on_the_method": {"caveats": ["With 4,332 k-points on the coarse mesh in place of 3,179, the bulk and shear moduli are 126 and 174 GPa, and single strains' stiffnesses move by up to 13%."]}}, "run_times": {"this_calculation": ["r²SCAN relaxation in a fixed cell for the elastic constants, 5 runs (2 atoms, 29,808 k-points): from 2 s (1 step) to 20 s (3 steps) on 16 vCPUs, summing to 48 s.", "r²SCAN0 relaxation in a fixed cell for the elastic constants, 4 runs (2 atoms, 3,179 k-points): from 32 s (1 step) to 3.4 min (4 steps) on 16 vCPUs, summing to 7.9 min.", "r²SCAN single point for the elastic constants, 10 runs (2 atoms): from 1 s (3,179 k-points) to 5 s (29,808 k-points) on 4 vCPUs, summing to 26 s.", "r²SCAN single point for the elastic constants, 2 runs (2 atoms, 29,808 k-points): 5 to 8 s each on 16 vCPUs (AMD EPYC).", "r²SCAN0 single point for the elastic constants, 4 runs (2 atoms, 4,332 k-points): 21 to 70 s each on 16 vCPUs (AMD EPYC), summing to 3.1 min.", "Together these used 3.2 vCPU-hours."]}}